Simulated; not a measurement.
{"formula": "Mg2Sc3CrS8", "space_group": "R-3m", "property": "refractive index and optical absorption", "method": {"name": "r²SCAN by independent particles, moved to HSE06's gap, without excitons, local fields, phonons or spin–orbit coupling", "program": "dft", "known_error": "We have no test on magnets, and in our tests on 54 other crystals with direct gaps over 1.2 eV, it missed the refractive index measured below the gap by 3% on average."}, "notes": ["In a magnet one shift for all transitions is crude, and those within an ion's own shell, which colour many such crystals, are missing.", "HSE06 can open a false gap in a magnetic chalcogenide, pnictide or intermetallic compound of V, Cr, Fe, Co or Ni that is really a metal, or make a real gap far too wide: in one of our tests three times the measured one.", "The onsets share the error of HSE06's gap. In our tests on 44 magnetic insulators of 3d metals, HSE06 missed the measured gap, mostly an edge of absorption, by 0.7 eV on average, and was usually too wide.", "The remaining notes are on the crystal's structure and ground state.", "r²SCAN can choose the wrong magnetic order, or give one to a crystal that really has none."], "caution": "The crystal's structure or ground state is in some doubt; see the notes after the results.", "values": {"refractive_index_at_long_wavelengths": 2.43, "electronic_permittivity": 5.92, "refractive_index_at_589_nm": 2.61, "refractive_index_at_589_nm_by_polarisation": {"across c": 2.61, "along c": 2.63}, "birefringence_at_long_wavelengths": 0.02, "birefringence_at_589_nm": 0.027, "abbe_number": 8.8, "onset_of_direct_absorption_at_1_per_μm_eV": 2.82, "onset_above_band_gap_eV": 0.22, "onset_of_direct_absorption_at_10_per_μm_eV": 3.19, "direct_absorption_at_589_nm_per_μm": 0, "efficiency_of_an_ideal_solar_cell_0.5_μm_thick_by_direct_absorption_percent": 6.3}, "structure": {"cell": {"a": 7.471, "c": 18.196}, "sites": [["Mg", "6c", 0, 0, 0.3743], ["Sc", "9d", 0.5, 0, 0.5], ["Cr", "3a", 0, 0, 0], ["S", "6c", 0, 0, 0.242], ["S", "18h", 0.1523, 0.8477, 0.0817]], "relaxed_in": "r²SCAN", "starting_structure": "a calculated one from the Materials Project"}, "ground_state": {"method": "r²SCAN", "program": "dft", "energy_above_hull_meV_per_atom": 21, "magnetic_order": "antiferromagnetic"}, "notes_on_the_results": {"notes": ["Every transition is moved up by 0.69 eV, which makes the least direct gap 2.79 eV, as in HSE06. The band gap in HSE06 is 2.60 eV, and without phonons nothing is absorbed between the two.", "The transition across r²SCAN's least direct gap is weak: its Kane energy 2|p|²/m is 0.42 eV, as a mean over polarisations (0.52 across c and 0.20 along c). Several states lie at each end, and the Kane energy is summed over those at one end. The first transition at that point whose mean Kane energy is 1 eV or more lies 0.71 eV higher.", "The polarisations' onsets lie close together: their spread, from where one reaches 1 per μm to where all do, is 0.04 eV.", "Up to 10 eV, the mean ε₂, smoothed, has peaks of 6.8 at 3.9 eV and 9.7 at 6.0 eV.", "Sunlight (AM1.5G) offers 5.0 mA/cm² above the band gap of 2.60 eV, of which a film 500 nm thick on a mirror, with no reflection at its front, absorbs 3.0 by direct transitions. With only the radiative loss of a perfect absorber with that gap, a film's efficiency would be 6.3%.", "The remaining notes are on the crystal's structure and ground state.", "Without a U, the gap in r²SCAN of a compound with moments on an open d shell can be several times too narrow."]}, "run_times": {"this_property": ["HSE06 single point with band energies (28 atoms, 16 k-points, bands at 2 k-points, spin-polarised): 75 s on 16 vCPUs (AMD EPYC).", "r²SCAN single point with independent-particle optics, 2 runs (28 atoms, 64 k-points, spin-polarised): 26 s (1 k-point for the optics, 86 empty bands) and 27 min (151 empty bands) on 16 vCPUs (AMD EPYC).", "Together these used 7.6 vCPU-hours."]}}